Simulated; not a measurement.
{"formula": "NaAlTe2", "space_group": "I4/mcm", "property": "lattice thermal conductivity", "of": {"temperature_K": 300}, "method": {"name": "the phonons' Boltzmann equation with three-phonon, four-phonon and isotope scattering, and wave-like tunnelling between branches, on forces from r²SCAN+rVV10", "program": "The DFT code, phono3py 4.13 and FourPhonon 1.3, with our own scripts for the force constants", "known_error": "In our test of r²SCAN near 300 K on 7 crystals with such strongly damped phonons, it was typically a factor of 1.4 from the measured value, and mostly too low."}, "notes": ["The crystal is taken as perfectly ordered, and any mixing of its elements on one kind of site, as in a solid solution, would usually lower the conductivity, and greatly if their masses differ widely.", "The conductivity is a mean over directions, for the perfect lattice as it is at 0 K, whether or not that survives to this temperature.", "The force constants were fitted to the forces in 90 randomly displaced supercells, with Born charges found by perturbation theory with r²SCAN.", "The strongest bonds set the cubic forces' share, which says little of a loosely held atom.", "The carriers' medians are weighted by the heat that each mode carries, and that of the free path needn't be the product of the other two. These medians follow whichever modes still carry the heat, so more scattering can raise them.", "The carriers' speed along a direction is only its part that way, and the figures that name no direction are of the mean.", "Branches are counted from the lowest at each wavevector.", "The phonons' mesh has 1,458 wavevectors, and a listed mode's share of the heat is that of all its equivalent wavevectors together. The modes nearest Γ also stand for the longer waves that the mesh misses, so their shares, and those of the lowest frequencies, depend on the mesh. The four-phonon rates are sampled at random, so the lifetime and share of a mode that is scattered mostly that way can be far off.", "Tunnelling between branches is in the conductivity, and is left out of the shares of the heat and of the medians.", "Wavevectors q are in the reciprocal axes of the conventional cell.", "The values leave out spin–orbit coupling.", "The remaining notes are on the crystal's structure and ground state.", "The gap in r²SCAN+rVV10 is typically 20 to 30% too narrow, by our tests."], "caution": "Some of these results are doubtful; see the notes after them.", "structure": {"cell": {"a": 8.2, "c": 6.823}, "sites": [["Na", "4a", 0, 0, 0.25], ["Al", "4b", 0, 0.5, 0.25], ["Te", "8h", 0.1738, 0.6738, 0]], "relaxed_in": "r²SCAN+rVV10", "starting_structure": "a calculated one from the Materials Project"}, "values": {"conductivity_W_per_m_K": 1.0, "conductivity_by_axis_W_per_m_K": {"a": 0.53, "b": 0.53, "c": 2.0}, "isotopically_pure_conductivity_W_per_m_K": 1.0, "conductivity_in_100_nm_grains_W_per_m_K": 0.9, "conductivity_by_axis_within_one_100_nm_grain_W_per_m_K": {"a": 0.49, "b": 0.49, "c": 1.7}, "frequency_below_which_heat_is_carried_in_100_nm_grains_cm-1": {"50%": 63, "90%": 327}, "percent_of_heat_by_the_lowest_three_branches_in_100_nm_grains": 48, "lattice_thermal_diffusivity_mm2_per_s": 0.74, "isochoric_heat_capacity_MJ_per_m3_K": 1.37, "heat_carriers": {"median_free_path_nm": 4.9, "median_speed_km_per_s": 1.8, "median_lifetime_ps": 3.2, "percent_of_heat_capacity_that_carries_half_the_heat": 3.4}, "heat_carriers_along_the_best_direction": {"median_speed_km_per_s": 1.7, "median_lifetime_ps": 3.2, "percent_of_heat_capacity_that_carries_half_the_heat": 2.7}, "heat_carriers_along_the_worst_direction": {"median_speed_km_per_s": 1.1, "median_lifetime_ps": 3.2, "percent_of_heat_capacity_that_carries_half_the_heat": 1.2}, "frequency_below_which_heat_is_carried_cm-1": {"50%": 52, "90%": 324}, "percent_of_heat_by_frequency_cm-1": {"0 to 50": 50, "50 to 100": 17, "100 to 150": 8, "150 to 200": 0, "200 to 250": 0, "250 to 300": 5, "300 to 350": 19, "over 350": 2}, "percent_of_heat_by_branch": {"1": 12, "2": 16, "3": 26, "4": 2, "5": 2, "6": 1, "7 to 24": 42}, "modes_that_carry_the_most_heat": [{"branch": 3, "at": "q = (1/9, 0, 1/9)", "equivalent_wavevectors": 8, "frequency_cm-1": 26, "speed_km_per_s": 3.9, "lifetime_ps": 15, "percent_of_heat": 4.3}, {"branch": 3, "at": "q = (0, 0, 1/9)", "equivalent_wavevectors": 2, "frequency_cm-1": 24, "speed_km_per_s": 4.2, "lifetime_ps": 36, "percent_of_heat": 3.9}, {"branch": 3, "at": "q = (1/9, 0, 2/9)", "equivalent_wavevectors": 8, "frequency_cm-1": 46, "speed_km_per_s": 3.7, "lifetime_ps": 11, "percent_of_heat": 2.0}, {"branch": 3, "at": "q = (1/9, 1/9, 1/9)", "equivalent_wavevectors": 8, "frequency_cm-1": 28, "speed_km_per_s": 3.5, "lifetime_ps": 8.3, "percent_of_heat": 1.6}, {"branch": 3, "at": "q = (1/9, 1/9, 2/9)", "equivalent_wavevectors": 8, "frequency_cm-1": 47, "speed_km_per_s": 3.6, "lifetime_ps": 8.2, "percent_of_heat": 1.4}, {"branch": 2, "at": "q = (2/9, 1/9, 1/9)", "equivalent_wavevectors": 16, "frequency_cm-1": 25, "speed_km_per_s": 2.1, "lifetime_ps": 11, "percent_of_heat": 1.3}, {"branch": 2, "at": "q = (1/9, 1/9, 1/9)", "equivalent_wavevectors": 8, "frequency_cm-1": 20, "speed_km_per_s": 2.2, "lifetime_ps": 13, "percent_of_heat": 1.1}, {"branch": 3, "at": "q = (2/9, 1/9, 2/9)", "equivalent_wavevectors": 16, "frequency_cm-1": 49, "speed_km_per_s": 3.1, "lifetime_ps": 4.0, "percent_of_heat": 1.0}], "heat_capacity_weighted_anharmonic_linewidth_percent_of_frequency": 6.8, "that_linewidth_without_four_phonon_scattering_percent": 3.0, "cubic_forces_at_classical_thermal_displacements_percent_of_harmonic": 21, "four_phonon_percent_of_heat_carrying_phonons_scattering": 32, "tunnelling_percent_of_conductivity": 14}, "ground_state": {"method": "r²SCAN+rVV10", "program": "dft", "energy_above_hull_meV_per_atom": 0, "magnetic_order": "none"}, "notes_on_the_results": {"notes": ["The conductivity would be 59% higher without four-phonon scattering, and unchanged in the relaxation-time approximation.", "Our own correction for the longest sound waves, which phono3py's mesh samples poorly, gives 7% of the conductivity.", "The grains' walls are taken to scatter every phonon. The conductivity in grains includes 0.14 W/(m K) of tunnelling, which was calculated again with the walls' scattering added to the modes' widths. The values by axis within one grain include tunnelling.", "Tunnelling isn't calculated again for the mean values without four-phonon scattering and with one isotope of each element, but is held at 0.14 W/(m K).", "By the fitted force constants, the lowest optical mode at Γ is 62 cm⁻¹, moving the atoms mostly along c, with 92% of its kinetic energy on Na; and the lowest mode of the waves that double the cell, at q = (1/2, 1/2, 0), is 30 cm⁻¹, moving the atoms mostly perpendicular to c, with 91% of its kinetic energy on Te. Under 40 cm⁻¹ the fit can be off by tens of cm⁻¹, and can hide a weak instability. A mode can be low because its atoms are heavy, so these shares needn't show which atom is held most loosely.", "At 300 K its phonons are strongly damped. Heat then also shifts their frequencies, which is left out, and can change the value by a third or more.", "A separate calculation of its harmonic spectrum, by frozen waves, found no imaginary mode at its own wavevectors."]}, "run_times": {"this_property": ["Drawing of randomly displaced supercells: 1 s on 4 vCPUs (Intel Xeon).", "r²SCAN+rVV10 single point, 72 runs: from 10 s (24 atoms, 12 k-points) to 51 s (40 atoms, 2×2×2 k-mesh) on 4 vCPUs, summing to 30 min.", "r²SCAN+rVV10 single point, 2 runs (40 atoms, 16 k-points): 3 s each on one H100 GPU.", "r²SCAN+rVV10 single point, 20 runs: from 4 s (24 atoms, 12 k-points) to 17 s (32 atoms, 12 k-points) on 16 vCPUs, summing to 2.8 min.", "r²SCAN DFPT permittivity and Born charges with their ground state (8 atoms, 4×4×4 k-mesh, further k-points of its own for the field's response): 52 s on 4 vCPUs (Intel Xeon 6975P-C).", "phono3py and FourPhonon, phonon Boltzmann transport with three-phonon scattering and randomly sampled four-phonon processes, after a fit of force constants to given forces (8 atoms, 1,458 three-phonon q-points): 4.2 min on 16 vCPUs (AMD EPYC).", "Together these used 3.9 vCPU-hours and 7 s of an H100."]}}